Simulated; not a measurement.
{"formula": "Tl2Co(SO4)2·6H2O", "space_group": "P2_1/c", "property": "orbital make-up of the electronic states", "method": {"name": "r²SCAN+U (U = 2.3 eV on Co), with Löwdin's projections of the states", "program": "our DFT code", "known_error": "In our tests on eleven compounds of Cr to Ni, VASP's U, which acts on other orbitals than our DFT code's, gave the d states 1 to 9 points more of the valence edge, in one made the lowest empty state another band's, and moved the d states' centre up by up to 0.4 eV and the anion's p down by up to 0.6 in the five where those were compared, while another choice of orbitals often changes a share by 10 to 60% of itself."}, "notes": ["Our DFT code projects the states on free atoms' orbitals, made orthogonal by Löwdin's method, and our own script averages over energy, so counts and shares are approximate.", "A shell's centre is the mean energy of the middle 80% of its filled states, over all its element's atoms, and its marks are the means around their 10% and 90% points. Its count includes its share of the bonds, so a formally empty shell has one too.", "What a shell has below the lowest energy that is counted, as in the 2s bands of N, O and F, is left out, so its count can be short.", "Energies are from the valence-band top, and states are counted down to −12 eV, or −17 for Tl 6s. A shell may have gaps between its marks, so its centre is a mean and needn't be a level. Weight in a distant band can pull a mark far out, and the centre too.", "The U lowers the filled states of the shell that it acts on and raises the empty ones, so these figures depend on its size.", "The shares of the highest filled and the lowest empty state are means over any states that are degenerate with them. Those within 0.3 eV can differ, since a flatter band nearby can outweigh that state.", "The rest of the states lies in shells that aren't named, such as most elements' outer s, or in no orbital, as between the atoms. Most metals' empty p shells aren't projected on, so their neighbours' counts and shares take in part of that weight.", "These states are calculated without spin–orbit coupling, which would split Tl 6p.", "The remaining notes are on the crystal's structure and ground state.", "In our tests on oxides, the gap in r²SCAN with a U missed measured ones by 0.5 eV on average, and was about as often too wide as too narrow.", "r²SCAN+U can choose the wrong magnetic order, or give one to a crystal that really has none."], "caution": "The crystal's structure or ground state is in some doubt; see the notes after the results.", "structure": {"cell": {"a": 6.241, "b": 12.303, "c": 9.154, "beta": 106.01}, "sites": [["Tl", "4e", 0.3498, 0.1506, 0.6339], ["Co", "2a", 0, 0, 0], ["H", "4e", -0.0014, 0.1892, 0.8526], ["H", "4e", 0.0686, 0.5986, 0.7721], ["H", "4e", 0.0946, 0.1214, 0.2528], ["H", "4e", 0.323, 0.0908, 0.2179], ["H", "4e", 0.3254, 0.644, 0.5262], ["H", "4e", 0.3392, 0.5592, 0.4023], ["S", "4e", 0.2666, 0.6343, 0.0923], ["O", "4e", 0.0317, 0.1142, 0.8294], ["O", "4e", 0.0529, 0.6729, 0.1165], ["O", "4e", 0.1655, 0.1088, 0.1714], ["O", "4e", 0.2245, 0.5678, 0.9529], ["O", "4e", 0.3004, 0.5669, 0.4985], ["O", "4e", 0.3881, 0.5662, 0.2238], ["O", "4e", 0.4088, 0.729, 0.0819]], "relaxed_in": "r²SCAN+U (U = 2.3 eV on Co)", "starting_structure": "a calculated one from the Materials Project"}, "values": {"filled_shells": {"Tl 6s": {"electrons_per_atom": 2.0, "centre_eV": -2.72, "lower_mark_eV": -4.7, "upper_mark_eV": -0.7}, "Tl 6p": {"electrons_per_atom": 0.4, "centre_eV": -3.44, "lower_mark_eV": -7.8, "upper_mark_eV": -1.3}, "Co 3d": {"electrons_per_atom": 7.2, "centre_eV": -1.93, "lower_mark_eV": -5.1, "upper_mark_eV": 0.0}, "H 1s": {"electrons_per_atom": 0.4, "centre_eV": -7.59, "lower_mark_eV": -8.8, "upper_mark_eV": -4.8}, "S 3p": {"electrons_per_atom": 1.2, "centre_eV": -6.38, "lower_mark_eV": -7.7, "upper_mark_eV": -4.6}, "O 2p": {"electrons_per_atom": 5.0, "centre_eV": -3.78, "lower_mark_eV": -7.7, "upper_mark_eV": -0.9}}, "shares_within_0.3_eV_of_the_valence_band_top_percent": {"Co 3d": 83, "O 2p": 15, "Tl 6s": 1, "the rest": 1}, "shares_within_0.3_eV_of_the_conduction_band_bottom_percent": {"Co 3d": 96, "O 2p": 2, "the rest": 1}, "shares_of_the_highest_filled_state_percent": {"Co 3d": 79, "O 2p": 17, "Tl 6s": 3, "the rest": 1}, "shares_of_the_lowest_empty_state_percent": {"Co 3d": 96, "O 2p": 2, "the rest": 1}, "other_spins_edge_below_the_valence_band_top_eV": 0.28, "other_spins_edge_above_the_conduction_band_bottom_eV": 0.66, "top_and_bottom_have_opposite_spins": false}, "ground_state": {"method": "r²SCAN+U", "program": "our DFT code", "energy_above_hull_meV_per_atom": 0, "magnetic_order": "ferromagnetic", "kind_of_order_is_decided_in_this_method": false}, "notes_on_the_results": {"notes": ["The remaining notes are on the crystal's structure and ground state.", "The magnetic order is undecided, since the lowest states are too close to rank with confidence.", "The electrons with a U may settle in several states, and this is the lowest that a search found in this cell."]}, "run_times": {"this_property": ["Our DFT code, r²SCAN+U single point with density of states (62 atoms, 45 k-points, 350-point k-mesh for the density of states, spin-polarised): 6.4 min on 16 vCPUs (AMD EPYC)."]}}